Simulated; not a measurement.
{"formula": "La7PBr12", "space_group": "R-3", "property": "refractive index and optical absorption", "method": {"name": "r²SCAN with spin–orbit coupling, by independent particles, with the shift that would give HSE06's gap without the coupling, and without excitons, local fields or phonons", "program": "dft"}, "notes": ["Optical spectrum by independent particles, in the DFT code with r²SCAN and spin–orbit coupling, on the structure that r²SCAN+rVV10 relaxed, without excitons, local fields or phonons. Each transition is smeared by 0.1 eV, which limits how well an onset is placed."], "caution": "Some of these results are doubtful; see the notes after them.", "structure": {"cell": {"a": 15.176, "c": 10.322}, "sites": [["La", "3a", 0, 0, 0], ["La", "18f", 0.0476, 0.1694, 0.3459], ["P", "3b", 0, 0, 0.5], ["Br", "18f", 0.0203, 0.5888, 0.1677], ["Br", "18f", 0.0515, 0.1847, 0.8407]], "relaxed_in": "r²SCAN+rVV10", "starting_structure": "a calculated one from the Alexandria database"}, "values": {"refractive_index_at_589_nm": null, "onset_of_direct_absorption_at_1_per_μm_eV": null}, "ground_state": {"method": "r²SCAN+rVV10", "program": "dft", "energy_above_hull_meV_per_atom": 26, "magnetic_order": "none"}, "notes_on_the_results": {"notes": ["Since the unshifted direct gap with the coupling is so narrow, none of the figures in these notes is given as a value.", "Every transition is moved up by 0.11 eV, which without the coupling would make the least direct gap 0.17 eV, as in HSE06. The coupling narrows r²SCAN's least direct gap by 0.01 eV, to 0.06 eV, which the shift makes 0.16 eV. It leaves r²SCAN's band gap as it is, so the band gap is taken as the 0.17 eV in HSE06.", "Averaged over polarisations, absorption reaches 1 per μm (10⁴ cm⁻¹) at 0.16 eV, which is at the band gap of 0.16 eV, and 10 per μm at 0.76 eV. At 589 nm (2.10 eV) it is 14 per μm.", "Some polarisation reaches 1 per μm at 0.16 eV, and at 0.26 eV all of them do, a spread of 0.09 eV. By axis, it is first reached at 0.26 eV across c and 0.16 eV along c.", "Up to 7 eV, the mean ε₂, smoothed by 0.1 eV, has peaks of 11 at 1.3 eV, 3.4 at 2.8 eV and 3.5 at 5.3 eV.", "With the ions held, the mean permittivity is 18.73 in the static limit, for a long-wave index of 4.33 and a birefringence of 2.233. At 589 nm the mean refractive index is 1.39 (1.43 across c and 1.31 along c), with a birefringence of 0.128. That photon's energy lies above the direct gap, so the index there is the real part of a complex one, and can change fast with the wavelength. The mean index rises by 0.8317 from 656 to 486 nm, for an Abbe number of 0.5, which doesn't count, since the crystal absorbs at or near those wavelengths.", "Sunlight (AM1.5G) offers 69.0 mA/cm² above the band gap of 0.16 eV, of which a film 500 nm thick on a mirror, with no reflection at its front, absorbs 68.7. With only the radiative loss of a perfect absorber with that gap, the film's efficiency would be 0.7%.", "Without the coupling, by the same functional and shift, absorption would reach 1 per μm at 0.17 eV, which is at its band gap of 0.17 eV; the spread between polarisations would be 0.10 eV; at 589 nm the absorption would be 11 per μm and the index 1.38; the film's efficiency would be 0.8%.", "The shift exceeds the unshifted direct gap with the coupling, so the strength of the absorption near the edge is uncertain. With the coupling the unshifted direct gap is under 0.15 eV. In this sum one k-point at so narrow a gap stands for its whole cell of the mesh, or is missed, so the absorption near the edge and the permittivity can be out several times over. r²SCAN misplaces the f levels of La, so the transitions from or to them are unreliable.", "The remaining notes are on the crystal's structure and ground state.", "In r²SCAN+rVV10, a gap as narrow as this crystal's is often half the real one, or less."], "on_the_method": {"known_error": "Our tests don't cover a spectrum that fails its checks."}}, "run_times": {"this_property": ["r²SCAN single point (20 atoms, 3×3×3 k-mesh): 18 s on 4 vCPUs (Intel Xeon).", "r²SCAN single point, 2 runs (20 atoms): 9 s (4×4×4 k-mesh) and 19 s (162 k-points) on 16 vCPUs (Intel Xeon).", "r²SCAN single point with band energies, 2 runs (20 atoms, 32 k-points): 11 s (bands at 9 k-points) and 25 s (bands at 42 k-points) on 16 vCPUs (Intel Xeon).", "HSE06 single point with band energies, 3 runs (20 atoms, 3×3×3 k-mesh): from 28 s (bands at 3 k-points) to 42 s (bands at 9 k-points) on 32 vCPUs, summing to 98 s.", "r²SCAN+SOC single point with band energies (20 atoms, 3×3×3 k-mesh, with a search for the band edges over many further k-points): 39 s on 16 vCPUs (Intel Xeon).", "r²SCAN+SOC ground state and band symmetries (20 atoms, 4×4×4 k-mesh): 2.5 min on 16 vCPUs (AMD EPYC).", "r²SCAN+SOC single point with independent-particle optics (20 atoms, 54 k-points, 432-point k-mesh for the optics, 568 bands): 12 min on 16 vCPUs (Intel Xeon).", "r²SCAN single point with independent-particle optics, 2 runs (20 atoms, 284 bands): 67 s (54 k-points, 432-point k-mesh for the optics) and 70 s (4×4×4 k-mesh, k·p interpolation between the k-points) on 16 vCPUs (Intel Xeon).", "Together these used 5.9 vCPU-hours."]}}